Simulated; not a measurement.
{"formula": "Cr5NiRh6", "space_group": "Immm", "property": "orbital make-up of the electronic states", "method": {"name": "r²SCAN, with Löwdin's projections of the states", "program": "our DFT code", "known_error": "In our tests on 61 crystals, our DFT code and VASP agreed within 0.05 eV on a centre and 1 point on a share nine times in ten, but another choice of orbitals often changes a share by 10 to 60% of itself, and typically moves a centre by 0.1 eV, or by 0.3 for an early metal's d and 0.7 for a metal's p."}, "notes": ["Our DFT code projects the states on free atoms' orbitals, made orthogonal by Löwdin's method, and our own script averages over energy, so counts and shares are approximate.", "A shell's centre is the mean energy of the middle 80% of its filled states, over all its element's atoms, and its marks are the means around their 10% and 90% points. Its count includes its share of the bonds, so a formally empty shell has one too.", "Energies are from the Fermi level, and states are counted down to −12 eV, or −17 for Cr 3d. A shell may have gaps between its marks, so its centre is a mean and needn't be a level. Weight in a distant band can pull a mark far out, and the centre too.", "Densities of states are of both spins, and are converged to about 5%, except beside narrow peaks and in dips. Those at the Fermi level are averaged over about 0.1 eV, so beside a steep edge they take in its tail.", "The rest of the states lies in shells that aren't named, such as most elements' outer s, or in no orbital, as between the atoms. Most metals' empty p shells aren't projected on, so their neighbours' counts and shares take in part of that weight.", "The remaining notes are on the crystal's structure and ground state.", "r²SCAN puts the magnetic metals Cr, Fe and Co too low in energy beside many of their compounds, so one that has been made can seem unstable, most of all where that element is among its competing phases.", "r²SCAN can give a metal moments that are too large, or that the real one lacks, and can choose the wrong order.", "r²SCAN's large moments on Cr made several metals' volumes over 5% too large in our tests."], "values": {"filled_shells": {"Cr 3d": {"electrons_per_atom": 4.9, "centre_eV": -1.99, "lower_mark_eV": -4.4, "upper_mark_eV": -0.4}, "Ni 3d": {"electrons_per_atom": 8.8, "centre_eV": -1.9, "lower_mark_eV": -4.0, "upper_mark_eV": -0.5}, "Rh 4d": {"electrons_per_atom": 8.3, "centre_eV": -2.89, "lower_mark_eV": -4.8, "upper_mark_eV": -0.8}}, "states_at_the_fermi_level_per_eV_per_atom": 0.78, "mean_states_per_eV_per_atom_in_ranges_from_the_fermi_level": {"−1.5 to 0 eV": 1.52, "−0.3 to 0 eV": 1.12, "0 to 0.3 eV": 0.77, "0 to 1.5 eV": 0.7}, "shares_at_the_fermi_level_percent": {"Rh 4d": 40, "Cr 3d": 37, "Ni 3d": 9, "the rest": 14}, "states_at_the_fermi_level_per_eV_per_atom_of_its_element": {"Cr 3d": 0.7, "Ni 3d": 0.83, "Rh 4d": 0.63}}, "structure": {"cell": {"a": 3.82, "b": 7.3, "c": 11.444}, "sites": [["Cr", "2a", 0, 0, 0], ["Cr", "4i", 0, 0, 0.3332], ["Cr", "4j", 0.5, 0, 0.1628], ["Ni", "2d", 0.5, 0, 0.5], ["Rh", "4h", 0, 0.2426, 0.5], ["Rh", "8l", 0, 0.2546, 0.1653]], "relaxed_in": "r²SCAN", "starting_structure": "a calculated one from the Alexandria database"}, "ground_state": {"method": "r²SCAN", "program": "our DFT code", "energy_above_hull_meV_per_atom": 15, "magnetic_order": "antiferromagnetic"}, "notes_on_the_results": {"notes": ["Within 1.5 eV of the Fermi level the density of states, per eV and atom and averaged over about 0.1 eV, is highest (1.82) at −0.75 eV. Within 1.5 eV of the Fermi level it is lowest (0.17) at the upper end of that range."]}, "run_times": {"this_property": ["Our DFT code, r²SCAN single point with density of states (24 atoms, 135 k-points, 918-point k-mesh for the density of states, spin-polarised): 2.8 min on 16 vCPUs (Intel Xeon)."]}}